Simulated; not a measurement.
{"formula": "Ca3CrN3", "space_group": "P6_3/m", "property": "band gap", "method": {"name": "HSE06, without phonons or spin–orbit coupling", "program": "dft", "known_error": "In our tests HSE06 closed several narrow gaps, of up to 0.3 eV, and an optical one of 0.75 eV. A zero can also be false where the real crystal has a lower symmetry."}, "notes": ["The calculation keeps the crystal's symmetry, so it could miss a gap that needs orbitals or charges to order, or atoms to pair."], "structure": {"cell": {"a": 7.31, "c": 4.924}, "sites": [["Ca", "6h", 0.3535, 0.085, 0.25], ["Cr", "2c", "1/3", "2/3", 0.25], ["N", "6h", 0.1111, 0.6902, 0.25]], "relaxed_in": "r²SCAN", "starting_structure": "a guess, made by putting other elements into another crystal's structure, and relaxing or resizing it with learned potentials"}, "values": {"band_gap_eV": 0.0}, "ground_state": {"method": "r²SCAN", "program": "dft", "energy_above_hull_meV_per_atom": 31, "band_gap_eV": 0.0, "magnetic_order": "none"}, "notes_on_the_results": {"notes": ["The valence and conduction bands overlap, by at least 0.62 eV.", "The remaining notes are on the crystal's structure and ground state.", "The crystal lies 31 meV per atom above another structure of this formula, a measured one (COD 1005045) in space group Cmcm."]}, "run_times": {"this_property": ["HSE06 single point with band energies (14 atoms, 96 k-points, bands at 5 k-points): 28 s on 16 vCPUs (AMD EPYC).", "HSE06 single point (14 atoms, 96 k-points): 19 s on 16 vCPUs (AMD EPYC).", "Together these used 13 vCPU-minutes."]}}